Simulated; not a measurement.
{"formula": "NiAu2GeO4", "space_group": "P2/m", "property": "dielectric response", "method": {"name": "PBEsol+U (U = 6.2 eV on Ni) perturbation theory, at 0 K", "program": "dft", "known_error": "In our tests of PBEsol on magnetic insulators, nearly all with a U, the electronic permittivity was typically 17% above the measured one (17 crystals, whose mean errors ran from 5 to 40%), and the static one typically 15% off, mostly too high, and at worst by about 43% (19, many measured at room temperature)."}, "notes": ["The values leave out spin–orbit coupling.", "The remaining notes are on the crystal's structure and ground state.", "The ground state's two gaps alone don't show whether spin–orbit coupling has inverted the bands.", "In our tests on oxides of divalent Mn or Ni, the gap in r²SCAN with a U was mostly too narrow, by up to 1.8 eV.", "r²SCAN+U can choose the wrong magnetic order, or give one to a crystal that really has none."], "values": {"static_permittivity": null, "electronic_permittivity": null, "ionic_permittivity": null, "refractive_index": null, "principal_refractive_indices": null, "birefringence": null, "reflectance_below_the_gap": null, "electronic_polarisability_Å3_per_formula_unit": null, "static_permittivity_tensor": null, "electronic_permittivity_tensor": null, "born_charges_e": null, "infrared_active_frequencies_cm-1": null, "permittivity_that_each_adds": null, "other_optical_frequencies_cm-1": null, "highest_polar_longitudinal_frequency_cm-1": null}, "structure": {"cell": {"a": 5.226, "b": 2.977, "c": 6.428, "beta": 107.55}, "sites": [["Ni", "1a", 0, 0, 0], ["Au", "1f", 0, 0.5, 0.5], ["Au", "1g", 0.5, 0, 0.5], ["Ge", "1e", 0.5, 0.5, 0], ["O", "2m", 0.4096, 0, 0.161], ["O", "2n", 0.1369, 0.5, 0.8411]], "relaxed_in": "r²SCAN+U (U = 2.4 eV on Ni)", "starting_structure": "a calculated one, made by putting other elements into a structure from the Materials Project or the Crystallography Open Database and relaxing it with the learned potential PET-OMat"}, "ground_state": {"method": "r²SCAN+U", "program": "dft", "energy_above_hull_meV_per_atom": 22, "magnetic_order": "antiferromagnetic"}, "notes_on_the_results": {"notes": ["No permittivity is given. In r²SCAN+U the gap is under 0.3 eV, so the crystal was relaxed again in PBEsol+U, with a U of 6.2 eV on Ni. These results are for that crystal, and the structure that is given is the one from which it began. The new cell is 0.7% smaller. In PBEsol+U the crystal has no gap, so it screens a steady field completely."]}, "run_times": {"this_property": ["PBEsol+U single point, 5 runs (16 atoms, spin-polarised): from 5 s (30 k-points, light settings) to 46 s (480 k-points) on 4 vCPUs, summing to 89 s.", "PBEsol+U search for the lowest filling of the orbitals, 2 runs (16 atoms, 18 k-points, spin-polarised, light settings): 5 to 20 s each on 4 vCPUs (Intel Xeon).", "PBEsol+U relaxation (16 atoms, 192 k-points, spin-polarised, 6 steps): 50 s on 4 vCPUs (Intel Xeon 6975P-C).", "PBEsol+U single point with band energies, 3 runs (16 atoms, 480 k-points, spin-polarised): from 46 s (bands at 30 k-points) to 2.8 min (bands at 324 k-points) on 4 vCPUs, summing to 4.4 min.", "Together these used 28 vCPU-minutes."]}}